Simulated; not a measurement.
{"formula": "NiV2S4", "space_group": "C2/m", "property": "effective masses", "method": {"name": "HSE06 without spin–orbit coupling or phonons, as the bare bands' conductivity masses, averaged over each edge's carriers at 300 K", "program": "dft"}, "notes": ["HSE06 can open a false gap in a magnetic chalcogenide, pnictide or intermetallic compound of V, Cr, Fe, Co or Ni that is really a metal, or make a real gap far too wide: in one of our tests three times the measured one.", "Coordinates of k are in the reciprocal axes of the conventional cell.", "The remaining notes are on the crystal's structure and ground state.", "Without a U, r²SCAN can turn an insulating sulfide or selenide with moments into a metal, as r²SCAN did GaV₄S₈ in our tests, though most such metals had no gap in HSE06 either.", "r²SCAN can give a metal moments that are too large, or that the real one lacks, and can choose the wrong order."], "caution": "Some of these results are doubtful; see the notes after them.", "values": {"electron_mass_mₑ": 2.2, "electron_mass_in_the_lightest_direction_mₑ": 1.0, "electron_mass_in_the_heaviest_direction_mₑ": 5.0, "electron_density_of_states_mass_mₑ": 3.2, "effective_density_of_conduction_states_at_300_K_per_cm3": 1.5e+20, "hole_mass_mₑ": 1.0, "hole_mass_in_the_lightest_direction_mₑ": 0.77, "hole_mass_in_the_heaviest_direction_mₑ": 1.4, "hole_density_of_states_mass_mₑ": 0.62, "effective_density_of_valence_states_at_300_K_per_cm3": 1.2e+19}, "structure": {"cell": {"a": 12.391, "b": 3.44, "c": 5.863, "beta": 115.77}, "sites": [["Ni", "2a", 0, 0, 0], ["V", "4i", 0.2623, 0, 0.2965], ["S", "4i", 0.1158, 0, 0.4475], ["S", "4i", 0.3655, 0, 0.0216]], "relaxed_in": "r²SCAN", "starting_structure": "a calculated one from the Materials Project"}, "ground_state": {"method": "r²SCAN", "program": "dft", "energy_above_hull_meV_per_atom": 10, "magnetic_order": "ferrimagnetic"}, "notes_on_the_results": {"notes": ["Electrons at 300 K, from the DFT code's levels in HSE06, without spin–orbit coupling, which isn't set up here for magnets. The sums are on a k-mesh of 5,632 points, which is filled where there are carriers. HSE06's levels were found at 2,014 distinct points, and give a gap of 0.99 eV. Of the electrons, 89% lie in two valleys near k = (0.65, 0, −0.37) and 11% in one valley at the zone-boundary point k = (0, 0, 0.5), 0.03 eV further from the gap.", "Over all their valleys, the conductivity mass is 1.05 mₑ at 20° from the normal to the ab plane, 4.47 along b and 5.04 at 20° from a, with a harmonic mean of 2.18. The density-of-states mass is 3.23 mₑ, and so the complexity factor is 1.8, which is that mass over the conductivity mass's harmonic mean in all three directions, both unrounded, to the power 3/2. Among the calculated states within 0.1 eV of the edge and the valleys within 0.2 eV, the next band of its spin lies at least 0.37 eV higher at the same wavevector.", "HSE06 can misplace one valley against another by 0.1 eV. The assured values, the least that are left with any one moved that far, though none beyond 0.2 eV is moved towards the edge, are 1.88 mₑ for the density-of-states mass and 0.6 for the complexity factor. With such a move either way, of the farther valleys too, or with none, the conductivity mass is estimated at 0.95 to 1.94 mₑ in whichever direction is then lightest, and 4.18 to 5.67 in the heaviest.", "The electrons' edge is of the majority spin. The density-of-states mass is that of one band with both spins which would hold as many carriers. The masses are averaged over any magnetic domains, with the moments held in their order, which a real crystal may have lost at 300 K.", "These values aren't quite converged: between two k-meshes the masses differ by up to 11%, and the complexity factors by up to 3%.", "Holes at 300 K, from the DFT code's levels in HSE06, without spin–orbit coupling, which isn't set up here for magnets. The sums are on a k-mesh of 12,320 points, which is filled where there are carriers. HSE06's levels were found at 649 distinct points, and give a gap of 0.99 eV. The holes lie in one valley at the zone-boundary point k = (1, 0, −0.5). Another maximum is 0.26 eV further from the gap, in one valley at the zone-boundary point k = (1, 0, 0).", "Over all their valleys, the conductivity mass is 0.77 mₑ at 26° from the normal to the ab plane, 1.02 along b and 1.39 at 26° from a, with a harmonic mean of 1.00. The density-of-states mass is 0.62 mₑ, and so the complexity factor is 0.5, which is that mass over the conductivity mass's harmonic mean in all three directions, both unrounded, to the power 3/2. Among the calculated states within 0.1 eV of the edge, the next band of its spin lies at least 1.04 eV lower at the same wavevector.", "The holes' edge is of the majority spin. The density-of-states mass is that of one band with both spins which would hold as many carriers. The masses are averaged over any magnetic domains, with the moments held in their order, which a real crystal may have lost at 300 K."], "on_the_method": {"known_error": "We have no test on magnets or on so narrow a gap, and in our tests on 15 crystals without moments and with gaps over 1 eV, HSE06's electron masses were typically 10% from the measured ones, while holes' are less sure."}}, "run_times": {"this_property": ["HSE06 single point with band energies, 122 runs (7 atoms, 135 k-points, spin-polarised): from 85 s (bands at 1 k-point) to 17 min (bands at 24 k-points) on 16 vCPUs, summing to 13 h.", "PBEsol+U single point, 7 runs (7 atoms, 36 k-points, spin-polarised): 7 to 21 s each on 4 vCPUs (AMD EPYC), summing to 87 s.", "PBEsol+U search for the lowest filling of the orbitals (7 atoms, 36 k-points, spin-polarised, light settings): 26 s on 4 vCPUs (AMD EPYC).", "Together these used 211 vCPU-hours."]}}